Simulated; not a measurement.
{"formula": "Ni3MnSe8", "space_group": "R-3m", "property": "magnetic ground state among collinear orders", "method": {"name": "r²SCAN+rVV10", "program": "dft", "known_error": "On metals of V to Ni other than oxides and halides in our tests, it told rightly whether a magnet has a net moment or is an antiferromagnet in 82 of 96, made strong magnets' net moments 14% too large on average, and gave moments to 13 of 22 that have no magnetic order. Its competing phases and elements may have used any of our builds. Put on one zero, their energies agreed within 0.13 meV per atom in nine of ten, but about one magnetic run in fifty ended in another state."}, "notes": ["The moments are spins alone, and a site's is that within a sphere whose radius is about 0.4 of its atom's shortest bond.", "A label such as Se2 counts that element's sites, in the structure's order.", "Plain r²SCAN's moments in the antiferromagnetic metals that we tested were about right where the measured ones are large, but 1 to 2 μB too high where those are about 2 μB or less. Plain r²SCAN also gives moments, small or large, to many metals that have no magnetic order.", "Without a U, r²SCAN+rVV10 can turn an insulating sulfide or selenide with moments into a metal, as r²SCAN did GaV₄S₈ in our tests, though most such metals had no gap in HSE06 either."], "caution": "Some of these results are doubtful; see the notes after them.", "structure": {"cell": {"a": 7.005, "c": 16.747}, "sites": [["Ni", "9d", 0.5, 0, 0.5], ["Mn", "3b", 0, 0, 0.5], ["Se", "6c", 0, 0, 0.241], ["Se", "18h", 0.163, 0.837, 0.0886]], "relaxed_in": "r²SCAN+rVV10", "starting_structure": "a calculated one from the Alexandria database"}, "values": {"magnetic_order": "antiferromagnetic", "kind_of_order_is_decided_in_this_method": true, "net_moment_μB_per_formula_unit": 0.0, "site_moments_μB": {"Mn": [3.07, -3.07], "Se2": [0.06, -0.06]}, "list_of_orders": [{"order": "the ground state's order (spins opposed in 2/3 of the Mn–Mn pairs at 6.88 Å)", "energy_meV_per_magnetic_atom": -18.1}, {"order": "spins opposed in 1/3 of the Mn–Mn pairs at 6.88 Å", "energy_meV_per_magnetic_atom": -14.9}, {"order": "spins opposed in all of the Mn–Mn pairs at 6.88 Å", "energy_meV_per_magnetic_atom": -4.5}, {"order": "parallel spins", "energy_meV_per_magnetic_atom": 0}]}, "ground_state": {"method": "r²SCAN+rVV10", "program": "dft", "energy_above_hull_meV_per_atom": 42}, "notes_on_the_results": {"notes": ["By their coarse meshes of k-points, the list's energies can be several meV off.", "Spins are opposed in 2/3 of the Mn–Mn pairs at 6.89 Å and in 2/3 at 7.01 Å. The spins form alternating (012) layers, 4.9 Å apart. With its spins parallel, the net moment is 2.76 μB per formula unit, which counts the spin outside the spheres too.", "This is the lowest state found from 13 collinear starts. The list's distances and energies, per Mn, are from rougher runs with fewer k-points, on the structure relaxed from parallel spins. With the two compared states relaxed and with the full k-points, this state lies 21 meV per Mn below parallel spins.", "In its magnetic order, a distortion strains the crystal by up to 0.5% and shifts atoms by up to 0.01 Å, which is averaged out in the structure that is given."]}}